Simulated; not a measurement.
{"title": "On fluorinated α-Al₂O₃(0001), with 15.3 F per nm², one Al atom takes 1 OH in exchange for the surface's halide", "sort": "ligand exchange", "process": "A model of a step in thermal atomic layer etching. Materials and reagents are varied systematically, so this pair needn't be a known or workable etch.", "surface": "fluorinated α-Al₂O₃(0001), with 15.3 F per nm². The reacting atom is one of the top Al atoms, chosen for its bonds to F. It starts with 3 O and 3 F as neighbours, of which no F is terminal.", "notation": "Each energy is that of its equation's right side less the left, so it's negative where energy is released. What isn't in square brackets is a gas.", "series": [{"series": "On fluorides and fluorinated surfaces, a metal atom takes 1 OH in exchange for the surface's halide", "what_changes": "the surface", "here": "fluorinated α-Al₂O₃(0001), with 15.3 F per nm²"}, {"series": "On fluorinated α-Al₂O₃(0001), with 15.3 F per nm², one Al atom takes 1 of an anionic ligand in exchange for the surface's halide", "what_changes": "the ligand", "here": "OH"}, {"series": "On fluorinated α-Al₂O₃(0001), with 15.3 F per nm², one Al atom takes one OH after another", "what_changes": "their number", "here": 1}], "method": {"slab": "The slab was cut from the bulk crystal, with 4 Al–O₃–Al layers, of which the lowest is held. Each outer Al and its three O were replaced by three F. Its back has the same ending, which is held too. For this record DFT relaxed all but the 28 held atoms of the slab's 126 (Al₄₂O₄₂F₄₂), in a periodic cell of 12.58 by 12.58 Å at 120° (1.37 nm²) that is 25 Å high.", "dft": "Plane-wave PAW DFT in our DFT code, with a cutoff of 570 eV (around which the plane waves fade out), the Γ point alone, Gaussian smearing of 0.02 eV and a dipole correction. Each gas is one molecule in a box, at the same cutoff. Structures were converged on r²SCAN+rVV10's own forces, to 0.03 eV/Å unless a doubt says otherwise, by our optimiser, in which a learned potential only chooses the next point. Each energy is then a single point with a search for lower electronic states, magnetic ones included. The values in HSE06-D3(BJ), rev-vdW-DF2, RPBE and ωB97M-V are such single points on r²SCAN+rVV10's structures, and not those methods' own minima or saddles. RPBE has no dispersion term, so can put a state that dispersion binds, as it does a large adsorbed molecule, far too high.", "search": "Each changed surface was searched with the potential PET-MAD-S 1.6, learned from r²SCAN without spin, with D3(BJ) added, in 144 to 480 relaxations from random starts, short hot dynamics, ligands placed anew and hops of anions. Only forms in which every ligand is whole and bonded to the reacting atom, and no other metal atom has moved by over 1.6 Å, were counted. Those counts include a deeper search, from new starts and with more moves of anions, for the surface without its Al atom and 3 F. The vacancy was also searched without the limit on moves, which gained 0.1 eV at most. Molecules' shapes and spins were searched with the learned potential OrbMol-v2. DFT relaxed the lowest one or few of each, and its own lowest is given. A lower form may exist."}, "known_errors": ["This sort missed our check against the temperatures at which chlorosilanes and TiCl₄ begin to etch fluoride powders, which tests only an order. Over 17 cases, the energy of an atom's whole removal from one flat face in r²SCAN+rVV10 put 28 of 38 like pairs (74%) in the measured order, where the mark was 75% and chance gives 50%. Those cases rest on seven slabs, and no other ligand or sort of surface was tested.", "A search with twice the effort and another seed led DFT to a form of one of the changed surfaces over 0.1 eV lower in 11 of 46 repeated cases (by up to 1.33 eV). Those repeats were made without any deeper search. On halides, slabs with 1.5 to 2.1 times the atoms changed 12 cases' energies by 0.076 eV on average (2.1% of their mean size), and by at most 0.22. VASP, on the same structures and where it found the same total moments, changed 26 cases' energies by 0.035 eV on average (1.3% of their mean size), and by at most 0.18. A finer k-mesh changed 24 cases' energies by 0.007 eV on average (0.2% of their mean size), and by at most 0.08.", "With two or more ligands on the atom, one search alone can miss a far lower form. ", "Molecules and crystals passed our check of the changes between like cases, against measured or tabulated enthalpies, which include the vibrations that these energies lack. r²SCAN+rVV10's mean errors, with their shares of the enthalpies' mean size, were 0.17 eV (5%) for 19 sublimations of halides, 0.10 eV (9%) for 13 gaseous dimers and adducts, 0.31 eV (33%) for 9 gas reactions that each exchange two to four F for Cl (half of it from InF₃ alone) and 0.33 eV (35%) for 4 reactions that form gaseous acetylacetonates. In the first two groups its values mostly lie above the enthalpies. On r²SCAN+rVV10's structures the four shares were 4, 8, 50 and 52% in HSE06-D3(BJ); 11, 10, 39 and 46% in rev-vdW-DF2; 43, 42, 41 and 53% in RPBE; 4, 5, 35 and 24% in ωB97M-V.", "Energies are electronic ones, extrapolated to no smearing, with no zero-point, thermal or entropy terms and no spin–orbit coupling. They hold for this slab and coverage, and the slab's size wasn't varied for this case.", "These are differences between minima. No barrier was calculated, nor any decomposition of the ligands, and each gas is the one written molecule, though some would condense or form larger ones."], "doubts": ["Its metal atoms are sixfold, under a closed layer of bridging F, so it's probably far less reactive than a rough fluorinated surface."], "values": [{"quantity": "energy to take up the last ligand from its acid", "definition": "[the starting surface] + H₂O → [the surface with 1 OH on its Al atom and 1 F fewer] + HF", "eV": {"r²SCAN+rVV10": 0.29, "HSE06-D3(BJ)": 0.22, "rev-vdW-DF2": 0.27, "RPBE": 0.41, "ωB97M-V": 0.25}, "agreement": "The 4 methods with dispersion agree on the sign, and span 0.07 eV, or 24% of r²SCAN+rVV10's value. RPBE, without dispersion, has the same sign as r²SCAN+rVV10."}, {"quantity": "energy for the atom to leave with its ligands", "definition": "[the surface with 1 OH on its Al atom and 1 F fewer] → [the surface without its Al atom and 3 F] + AlF₂(OH)", "eV": {"r²SCAN+rVV10": 5.02, "HSE06-D3(BJ)": 4.81, "rev-vdW-DF2": 4.18, "RPBE": 2.5, "ωB97M-V": 4.86}, "agreement": "The 4 methods with dispersion agree on the sign, and span 0.84 eV, or 17% of r²SCAN+rVV10's value. RPBE, without dispersion, has the same sign as r²SCAN+rVV10."}, {"quantity": "energy for the atom to leave as its plain halide", "definition": "[the starting surface] → [the surface without its Al atom and 3 F] + AlF₃", "eV": {"r²SCAN+rVV10": 4.86, "HSE06-D3(BJ)": 4.6, "rev-vdW-DF2": 4.01, "RPBE": 2.45, "ωB97M-V": 4.67}, "agreement": "The 4 methods with dispersion agree on the sign, and span 0.85 eV, or 17% of r²SCAN+rVV10's value. RPBE, without dispersion, has the same sign as r²SCAN+rVV10."}, {"quantity": "energy of the whole removal from this site", "definition": "[the starting surface] + H₂O → [the surface without its Al atom and 3 F] + AlF₂(OH) + HF", "eV": {"r²SCAN+rVV10": 5.31, "HSE06-D3(BJ)": 5.03, "rev-vdW-DF2": 4.44, "RPBE": 2.91, "ωB97M-V": 5.1}, "agreement": "The 4 methods with dispersion agree on the sign, and span 0.87 eV, or 16% of r²SCAN+rVV10's value. RPBE, without dispersion, has the same sign as r²SCAN+rVV10."}], "states": {"about": "All of these are r²SCAN+rVV10's, unless a key names another method. An atom's number is its place in the cell, and a bonded neighbour is any atom within about 1.3 times the sum of the covalent radii. A slab's gap and edges are those of the whole thin slab at its k-points, surface states and underside included, so they aren't the material's own. Where a molecule has no bound empty level, its LUMO is a state of its box. The dipole is the whole cell's, and is positive where its positive end is on top. Numbers differ from state to state. Positions are those of the reacting atom, its ligands and their bonded neighbours, or of the atoms around a vacancy, with the vacuum along +z.", "each": [{"state": "the starting surface", "formula": "Al₄₂O₄₂F₄₂", "bonded_neighbours_Å": {"Al104": "F113 1.76, F116 1.76, F120 1.76, O79 1.92, O74 1.92, O73 1.92"}, "bonds_that_tie_it_to_the_surface_Å": {"Al104": [1.76, 1.76, 1.76, 1.92, 1.92, 1.92]}, "bader_charges_e": {"Al104": 2.62}, "gap_eV": {"r²SCAN+rVV10": 7.71, "HSE06-D3(BJ)": 8.7}, "band_edges_from_the_vacuum_eV": {"r²SCAN+rVV10": {"highest_filled": -9.32, "lowest_empty": -1.61}, "HSE06-D3(BJ)": {"highest_filled": -10.19, "lowest_empty": -1.5}}, "dipole_e_Å": -0.04, "positions_Å": "O73 1.11 0.96 10.24; O74 0.28 -1.44 10.24; O79 -1.39 0.48 10.24; Al104 0.00 0.00 11.48; F113 1.52 -0.31 12.31; F116 -1.03 -1.15 12.31; F120 -0.49 1.47 12.31"}, {"state": "the surface with 1 OH on its Al atom and 1 F fewer", "formula": "Al₄₂HO₄₃F₄₁", "bonded_neighbours_Å": {"Al104": "F119 1.76, F115 1.77, O126 1.78, O73 1.92, O79 1.93, O74 1.94"}, "bonds_that_tie_it_to_the_surface_Å": {"Al104": [1.76, 1.77, 1.92, 1.93, 1.94]}, "ligands'_bonds_to_metal_atoms_Å": ["OH: O126–Al95 1.85, O126–Al104 1.78"], "rise_from_its_starting_place_Å": 0.02, "bader_charges_e": {"Al104": 2.62, "O126": -1.48, "sum over the ligands": -0.84}, "gap_eV": {"r²SCAN+rVV10": 7.66, "HSE06-D3(BJ)": 8.65}, "band_edges_from_the_vacuum_eV": {"r²SCAN+rVV10": {"highest_filled": -9.11, "lowest_empty": -1.45}, "HSE06-D3(BJ)": {"highest_filled": -9.99, "lowest_empty": -1.34}}, "dipole_e_Å": 0.1, "positions_Å": "O73 1.11 0.96 10.26; O74 0.27 -1.45 10.23; O79 -1.39 0.48 10.24; Al95 2.69 0.51 11.20; Al104 0.00 0.00 11.50; F115 -1.07 -1.17 12.30; F119 -0.51 1.48 12.31; O126 1.51 -0.32 12.37; H127 1.71 -1.09 12.90"}, {"state": "H₂O", "formula": "H₂O", "bonded_neighbours_Å": {"H1": "O2 0.96"}, "bader_charges_e": {"H1": 0.57, "O2": -1.14}}, {"state": "HF", "formula": "HF", "bonded_neighbours_Å": {"H1": "F2 0.92"}, "bader_charges_e": {"H1": 0.72, "F2": -0.72}}, {"state": "the surface without its Al atom and 3 F", "formula": "Al₄₁O₄₂F₃₉", "bonded_neighbours_Å": {"O74": "Al96 1.75, Al70 1.79, Al62 1.88", "O79": "Al92 1.75, Al69 1.79, Al62 1.88", "O73": "Al95 1.75, Al67 1.79, Al62 1.88", "Al96": "O74 1.75, O78 1.82, O83 1.86, F112 1.85, F118 1.86", "Al92": "O79 1.75, O76 1.82, O82 1.86, F106 1.85, F116 1.86", "Al95": "O73 1.75, O81 1.82, O88 1.86, F115 1.85, F111 1.86", "F116": "Al103 1.78, Al92 1.86", "F111": "Al99 1.78, Al95 1.86"}, "gap_eV": {"r²SCAN+rVV10": 6.72, "HSE06-D3(BJ)": 7.78}, "dipole_e_Å": 0.28, "positions_Å": "O73 7.45 11.89 10.23; O74 6.58 9.39 10.23; O79 4.84 11.39 10.23; Al92 4.46 12.93 10.98; Al95 8.96 11.46 10.98; Al96 5.44 8.29 10.98; F111 8.82 12.80 12.26; F116 3.37 12.13 12.26"}, {"state": "AlF₂(OH)", "formula": "AlHOF₂", "bonded_neighbours_Å": {"Al1": "F3 1.63, F2 1.64, O4 1.67"}, "bader_charges_e": {"Al1": 2.58, "F2": -0.88, "F3": -0.87, "O4": -1.44}, "homo_lumo_gap_eV": {"r²SCAN+rVV10": 7.0, "HSE06-D3(BJ)": 7.87}, "positions_Å": "Al1 8.03 7.74 8.10; F2 8.65 7.95 6.60; F3 7.01 6.49 8.36; O4 8.40 8.75 9.39; H5 8.98 9.51 9.33"}, {"state": "AlF₃", "formula": "AlF₃", "bonded_neighbours_Å": {"Al1": "F4 1.63, F3 1.63, F2 1.63"}, "bader_charges_e": {"Al1": 2.6, "F4": -0.87}}]}, "run_times": ["r²SCAN+rVV10 relaxation in our DFT code, with the learned potential PET-MAD choosing the steps, 4 runs (122 to 127 atoms): 31 to 87 s each on 16 vCPUs (AMD EPYC, Intel Xeon).", "r²SCAN+rVV10 single point in our DFT code, with a search for lower electronic states, 4 runs (122 to 127 atoms): 44 to 171 s each on 16 vCPUs (AMD EPYC, Intel Xeon).", "search for low forms with the learned potential PET-MAD and D3(BJ), 5 runs (122 to 127 atoms): 910 to 4,270 s each on 16 vCPUs (AMD EPYC, Intel Xeon).", "search for low forms with the learned potential PET-MAD and D3(BJ) (126 atoms): 1,660 s on 32 vCPUs (Intel Xeon).", "rev-vdW-DF2 single point in our DFT code, with a search for lower electronic states, 4 runs (122 to 127 atoms): 33 to 182 s each on 16 vCPUs (AMD EPYC, Intel Xeon).", "RPBE single point in our DFT code, with a search for lower electronic states, 4 runs (122 to 127 atoms): 27 to 65 s each on 16 vCPUs (AMD EPYC, Intel Xeon).", "HSE06-D3(BJ) single point in our DFT code, with a search for lower electronic states, 3 runs (122 to 126 atoms): 11 to 13 s each on one H200.", "ωB97M-V single point in our DFT code, with a search for lower electronic states, 3 runs (122 to 126 atoms): 25 to 26 s each on one H200.", "HSE06-D3(BJ) single point in our DFT code, with a search for lower electronic states (127 atoms): 15 s on one H100.", "ωB97M-V single point in our DFT code, with a search for lower electronic states (127 atoms): 812 s on 16 vCPUs (Intel Xeon).", "search for a molecule's low forms with the learned potential OrbMol-v2, 4 runs (2 to 5 atoms): 8 to 21 s each on 8 vCPUs (AMD EPYC).", "r²SCAN+rVV10 relaxation of a molecule in our DFT code, with the learned potential OrbMol-v2 choosing the steps, 4 runs (2 to 5 atoms): 12 to 25 s each on 16 vCPUs (AMD EPYC).", "r²SCAN+rVV10 single point of a molecule in our DFT code, with a search for lower electronic states, 4 runs (2 to 5 atoms): 29 to 91 s each on 8 vCPUs (AMD EPYC, Intel Xeon).", "rev-vdW-DF2 single point of a molecule in our DFT code, with a search for lower electronic states, 4 runs (2 to 5 atoms): 18 to 52 s each on 8 vCPUs (AMD EPYC, Intel Xeon).", "RPBE single point of a molecule in our DFT code, with a search for lower electronic states, 4 runs (2 to 5 atoms): 9 to 27 s each on 8 vCPUs (AMD EPYC, Intel Xeon).", "HSE06-D3(BJ) single point of a molecule in our DFT code, with a search for lower electronic states, 4 runs (2 to 5 atoms): 19 to 58 s each on 8 vCPUs (AMD EPYC, Intel Xeon).", "ωB97M-V single point of a molecule in our DFT code, with a search for lower electronic states, 4 runs (2 to 5 atoms): 63 to 192 s each on 8 vCPUs (AMD EPYC, Intel Xeon)."]}